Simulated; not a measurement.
{"formula": "C28H22Cl4O4", "space_group": "P-1", "property": "effective masses", "method": {"name": "r²SCAN+rVV10 without spin–orbit coupling or phonons, as the bare bands' conductivity masses, averaged over each edge's carriers at 300 K", "program": "The DFT code and BoltzTraP2 26.3.1", "known_error": "We have no test on crystals of molecules, whose masses depend strongly on the functional, and whose real carriers often hop as small polarons."}, "notes": ["A carrier's mass is the harmonic mean over directions.", "The distance to the next band is the least at one k-point, among the states within 0.1 eV of the edge.", "Values are capped at 50 mₑ. A heavier mass is only rough, and the interpolation's noise can make it far too light.", "Coordinates of k are in the reciprocal axes of the conventional cell."], "caution": "The crystal's structure or ground state is in some doubt; see the notes after the results.", "structure": {"cell": {"a": 7.565, "b": 8.628, "c": 10.164, "alpha": 97.81, "beta": 103.65, "gamma": 114.59}, "sites": [["C", "2i", 0.0042, 0.2584, 0.4044], ["C", "2i", 0.0145, 0.1291, 0.1726], ["C", "2i", 0.0366, 0.0146, 0.9427], ["C", "2i", 0.0561, 0.8927, 0.7163], ["C", "2i", 0.1616, 0.1892, 0.9344], ["C", "2i", 0.1906, 0.0706, 0.7129], ["C", "2i", 0.2349, 0.2191, 0.8256], ["C", "2i", 0.2647, 0.7916, 0.1793], ["C", "2i", 0.3073, 0.9329, 0.2899], ["C", "2i", 0.3373, 0.8157, 0.0677], ["C", "2i", 0.3558, 0.3997, 0.8118], ["C", "2i", 0.437, 0.1025, 0.2824], ["C", "2i", 0.4624, 0.9861, 0.0598], ["C", "2i", 0.4872, 0.8718, 0.8283], ["H", "2i", 0.0901, 0.2431, 0.5001], ["H", "2i", 0.1007, 0.3837, 0.3872], ["H", "2i", 0.1168, 0.2622, 0.1739], ["H", "2i", 0.1297, 0.7372, 0.5761], ["H", "2i", 0.1964, 0.3027, 0.0156], ["H", "2i", 0.2575, 0.9941, 0.4702], ["H", "2i", 0.2696, 0.4214, 0.7198], ["H", "2i", 0.294, 0.6993, 0.9868], ["H", "2i", 0.3898, 0.5002, 0.9046], ["H", "2i", 0.3876, 0.7374, 0.8254], ["H", "2i", 0.4992, 0.4161, 0.7945], ["O", "2i", 0.2221, 0.8955, 0.388], ["O", "2i", 0.2663, 0.1008, 0.6166], ["Cl", "2i", 0.1155, 0.5798, 0.1882], ["Cl", "2i", 0.4988, 0.7172, 0.5837]], "relaxed_in": "r²SCAN+rVV10", "starting_structure": "a measured one from the Crystallography Open Database"}, "values": {"electron_mass_mₑ": 1.6, "electron_masses_by_direction_mₑ": {"at 5° from a": 0.65, "at 9° from c": 3.3, "normal to the ac plane": "over 50"}, "electron_density_of_states_mass_mₑ": 3.4, "effective_density_of_conduction_states_at_300_K_per_cm3": 1.6e+20, "conduction_bottom_at": "zone-boundary point k = (0.5, −0.5, 0)", "distance_to_the_next_conduction_band_eV": 2.17, "hole_mass_mₑ": 1.3, "hole_masses_by_direction_mₑ": {"at 14° from a": 0.47, "at 14° from [101]": 5.7, "normal to the ac plane": 50}, "hole_density_of_states_mass_mₑ": 3.2, "effective_density_of_valence_states_at_300_K_per_cm3": 1.4e+20, "valence_top_at": "zone-boundary point k = (0.5, 0, −0.5)", "distance_to_the_next_valence_band_eV": 0.39}, "ground_state": {"method": "r²SCAN+rVV10", "program": "dft", "energy_above_hull_meV_per_atom": 214, "magnetic_order": "none"}, "notes_on_the_results": {"notes": ["Electrons, whose edge lies at the zone-boundary point k = (0.5, −0.5, 0): 0.65 mₑ at 5° from a, 3.27 at 9° from c and 390 normal to the ac plane, with a harmonic mean of 1.62. Their density-of-states mass, with all bands and valleys, is 3.44 mₑ. At the edge's own wavevector, the next band lies 2.29 eV higher. Among the states within 0.1 eV of the edge, that vertical distance falls to about 2.17 eV.", "The remaining notes are on the crystal's structure and ground state.", "In our tests on crystals of molecules, so narrow a gap in r²SCAN+rVV10 was typically 25 to 40% narrower than HSE06's, which may itself be too narrow."]}, "run_times": {"this_property": ["r²SCAN+rVV10 single point with band energies, 6 runs (58 atoms, 48 k-points): from 20 s (bands at 58 k-points) to 86 s (bands at 320 k-points) on 16 vCPUs, summing to 4.1 min.", "BoltzTraP2, band interpolation and Boltzmann transport (58 atoms, 3 bands, 634 irreducible k-points): 27 s on 4 vCPUs (AMD EPYC).", "Together these used 68 vCPU-minutes."]}}